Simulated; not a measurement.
{"formula": "MgHg2Se3", "space_group": "Imm2", "property": "point defect", "of": {"defect": "N on Se's site", "site": ["Se", "2b", 0, 0.5, 0.2712]}, "method": {"name": "r²SCAN+rVV10 supercell at one k-point, searched from several starting structures in PBEsol, corrected for its size, and set against HSE06's band edges", "program": "VASP 6.6.1, with our DFT code for the band edges and the permittivity, and pydefect 0.10.1 for the correction", "known_error": "Twenty-four acceptors' levels were 0.26 eV from measured ones on average, and mostly too deep; formation energies were 0.5 eV off for Schottky and Frenkel pairs, nearly all in halides, and a like calculation of neutral oxygen vacancies was 0.8 eV off."}, "notes": ["Charges from +3 to −1 were calculated, in a supercell of 48 atoms whose images lie 10.5 Å apart. There, at one mean-value k-point, away from Γ, VASP relaxed 18 defect structures with PBEsol, and then, with r²SCAN+rVV10, the best at each charge that the defect held. A relaxation stops, often at its first step in the second functional, once it is predicted to gain under 4 meV more in the first or 8 meV in the second, and that gain is counted. One that runs out of steps may have up to 50 meV left. The size correction (after Kumagai and Oba) uses a static permittivity of 14.3 to 16.9 by axis, from our DFT code's perturbation theory with r²SCAN. That functional gives this crystal a direct gap of only 0.53 eV, so the permittivity is a rough one, from a coarse k-mesh that avoids the points of high symmetry. Of two sites it is on the one that is lowest at a charge of −1, by 0.35 eV in PBEsol. Its other charges were started only there, and on another site its levels may differ.", "N₂ is taken as no richer than at 1000 K and 1 bar, and all else is at 0 K."], "caution": "Some of these results are doubtful; see the notes after them.", "values": {"host_band_gap_eV": 0.97, "stable_charges": [3, 2, -1], "further_charges_may_be_stable": true, "transition_levels": [{"charges": "+3/+2", "above_valence_band_eV": 0.01, "below_conduction_band_eV": 0.96}, {"charges": "+2/-1", "above_valence_band_eV": 0.1, "below_conduction_band_eV": 0.87}], "formation_energy_with_fermi_level_at_valence_band_top_eV": {"+3": 3.55, "+2": 3.56, "+1": 3.7, "-1": 3.86}, "formation_energy_with_fermi_level_in_mid_gap_eV": 3.38, "growth_for_these_energies": {"favours_the_defect": "most", "chemical_potentials_from_elements_at_0_K_eV": {"N": -1.03, "Se": -0.51}, "in_equilibrium_with": ["the phases into which the crystal would decompose, in its place", "elemental Hg", "N₂ gas at 1000 K and 1 bar", "solid HgSe from the Materials Project"]}, "unpaired_electrons": {"+3": 0, "+2": 1, "-1": 0}}, "structure": {"cell": {"a": 4.314, "b": 12.865, "c": 6.041}, "sites": [["Mg", "2a", 0, 0, 0], ["Hg", "4d", 0, 0.3343, 0.0058], ["Se", "2b", 0, 0.5, 0.2712], ["Se", "4d", 0, 0.1619, 0.2479]], "relaxed_in": "r²SCAN+rVV10", "starting_structure": "a calculated one from the Alexandria database"}, "ground_state": {"method": "r²SCAN+rVV10", "program": "our DFT code", "energy_above_hull_meV_per_atom": 36, "magnetic_order": "none"}, "notes_on_the_results": {"notes": ["Aligned by the mean electrostatic potential, HSE06's valence-band top lies 0.26 eV below r²SCAN+rVV10's, and its conduction-band bottom 0.23 eV above r²SCAN+rVV10's, whose gap is 0.48 eV with the supercell's settings. These values leave out spin–orbit coupling, which narrows the ground state's gap by 0.08 eV. Unless it is said below, a deep level stays put while those edges move, so its depth changes by that edge's shift.", "The level (+2/−1) takes more than one electron at once, but there the charge +1 lies 0.03 eV higher and 0 lies 0.07 eV higher by a hydrogen-like estimate, so near that a negative U isn't shown.", "At a charge of −1, it has 2 Mg at 2.02 Å and 2 Hg at 2.20 Å, where Se had 2 Mg at 2.56 Å and 2 Hg at 2.67 Å. At a charge of +2, with one unpaired electron and 64% of the atoms' spin on one N, it has 1 Se at 1.81 Å and 2 Mg at 2.05 Å, where Se had 2 Mg at 2.56 Å and 2 Hg at 2.67 Å (of which 2 Hg are now 4.02 to 4.69 Å away), and lies 1.5 Å off the site, and one Se atom has moved 1.0 Å towards the defect's site. At a charge of +3, it has 1 Se at 1.76 Å and 2 Mg at 2.02 to 2.06 Å, where Se had 2 Mg at 2.56 Å and 2 Hg at 2.67 Å (of which 2 Hg are now 3.87 to 4.59 Å away), and lies 1.3 Å off the site, and one Se atom has moved 1.7 Å towards the defect's site, and two Se have formed a bond of 2.80 Å.", "At a charge of +1 it or the atoms near it can rearrange, but the best such structure that was found misses being stable by 0.03 eV where it comes nearest: it has 1 Se at 1.95 Å, 2 Mg at 2.07 Å and 1 Hg at 2.23 Å, where Se had 2 Mg at 2.56 Å and 2 Hg at 2.67 Å (of which 1 Hg is now 4.42 Å away), and lies 1.2 Å off the site, and one Se atom has moved 1.2 Å towards the defect's site.", "These energies put the crystal 36 meV per atom above its competing phases of other formulas, so it is taken as level with them, which narrows the chemical potentials' range or fixes them.", "That near the valence-band top, and at so high a charge, (+3/+2) and (+2/−1) may not lie in the gap at all, given the error of the correction for the cell's size.", "The level (+3/+2) lies inside r²SCAN's own valence band, and would leave the gap if it moved with that edge to HSE06's. Only the nearest neighbours are listed, so longer bonds may be left out.", "The remaining notes are on the crystal's structure and ground state.", "In r²SCAN+rVV10, a gap as narrow as this crystal's is often half the real one, or less."]}, "run_times": {"this_property": ["Our DFT code, r²SCAN single point, 2 runs (6 atoms): 7 s (72 k-points) and 12 s (240 k-points) on 4 vCPUs (Intel Xeon 6975P-C).", "Our DFT code, r²SCAN single point with band energies, 2 runs (6 atoms, 135 k-points): 13 s (bands at 4 k-points) and 34 s (bands at 136 k-points) on 4 vCPUs.", "Our DFT code, HSE06 single point (6 atoms, 135 k-points): 59 s on 16 vCPUs (AMD EPYC).", "Our DFT code, r²SCAN single point with band energies (6 atoms, 135 k-points, bands at 4 k-points): 7 s on 4 vCPUs (AMD EPYC).", "Our DFT code, r²SCAN DFPT permittivity and Born charges with their ground state (6 atoms, 48 k-points): 3.3 min on 4 vCPUs (Intel Xeon 6975P-C).", "Our DFT code, r²SCAN DFPT Γ-point phonons with their ground state (6 atoms, 48 k-points): 7.2 min on 4 vCPUs (AMD EPYC).", "pydefect, finite-size charge corrections, 19 runs: 2 to 3 s each on 4 vCPUs (AMD EPYC), summing to 42 s.", "Its runs, timed or not, include those on the perfect crystal, and any on an element, but not those behind its hull of competing phases."]}}